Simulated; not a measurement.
{"formula": "PbFeO(BO3)", "space_group": "Pnma", "property": "relaxed structure and ground state", "method": {"name": "optB86b-vdW", "program": "VASP 6.6.1", "in_general": "The crystal is relaxed with density functional theory in VASP, a plane-wave PAW code, using optB86b-vdW, a nonlocal van der Waals functional, with spin. DFT starts from a learned potential's guess (PET-MAD or PET-OMat) where that lies near the starting structure, and from the starting structure too where the guess goes far. A few collinear magnetic orders are tried wherever a moment survives, and the relaxation keeps the starting symmetry unless such an order lowers it. All this is at 0 K, for perfectly ordered crystals, without zero-point energy, spin–orbit coupling or a Hubbard U. VASP gives the energies, forces and stresses, and our own optimiser moves the atoms and the cell, with the stress corrected for the finite cutoff.", "caveats": ["Spin–orbit coupling, which is left out, may narrow or close this gap. In our tests on 186 insulators with lead, pooled over methods from PBE and r²SCAN to hybrids and G₀W₀, it took 0.3 eV off the gap in the median, and up to 1.4.", "This functional's exchange is a GGA's, which makes a magnetic insulator's gap far too narrow, or closes it. In our test rev-vdW-DF2 gave NiCl₂ 1.0 eV, where HSE06 gave 4.2."]}, "notes": ["This functional's exchange is a GGA's, which makes a magnetic insulator's gap far too narrow, or closes it. In our test rev-vdW-DF2 gave NiCl₂ 1.0 eV, where HSE06 gave 4.2."], "structure": {"cell": {"a": 6.565, "b": 5.927, "c": 8.793}, "sites": [["Pb", "4c", 0.0171, 0.25, 0.3495], ["Fe", "4a", 0, 0, 0], ["B", "4c", 0.281, 0.25, 0.7618], ["O", "4c", 0.2062, 0.25, 0.9094], ["O", "4c", 0.3861, 0.25, 0.3992], ["O", "8d", 0.1793, 0.5457, 0.1891]], "relaxed_in": "optB86b-vdW", "starting_structure": "a measured one from the Crystallography Open Database", "before_relaxation": {"space_group": "Pnma", "cell": {"a": 7.009, "b": 5.941, "c": 8.334}, "sites": [["Pb", "4c", 0.0562, 0.25, 0.357], ["Fe", "4a", 0, 0, 0], ["B", "4c", 0.28, 0.25, 0.7657], ["O", "4c", 0.182, 0.25, 0.9106], ["O", "4c", 0.3929, 0.25, 0.3845], ["O", "8d", 0.1697, 0.5494, 0.195]]}}, "values": {"volume_Å3_per_atom": 12.22, "density_g_per_cm3": 6.56, "band_gap_eV": 0.31, "least_direct_gap_eV": 0.35, "magnetic_order": "antiferromagnetic", "net_spin_moment_μB_per_formula_unit": 0.0, "largest_atomic_spin_moment_μB": 3.42}, "measured": ["Measured at an unlisted temperature: a = 7.009 Å, b = 5.941 Å and c = 8.334 Å (Park et al., Chemistry of Materials, 2003; COD 4000265). The relaxed volume is 1.4% smaller. In the measured cell, the relaxed fractional coordinates put every atom within 0.29 Å of its measured place. One Pb atom's 4 nearest O in the measured crystal lie at a mean of 2.36 Å, and in the relaxed one the same atoms lie at a mean of 2.45 Å. Either the calculation or the measurement may be at fault, since published coordinates are often much less sure than the cell."], "notes_on_the_results": {"notes": ["Relaxed PbFeO(BO₃): space group Pnma, 28 atoms in the primitive cell, 12.22 Å³ per atom, 6.56 g/cm³", "Neighbours: Pb has 7 O (4 at 2.35 to 2.49 and 3 at 2.85 to 2.94 Å) [2 more O at 3.52 Å]. Fe has 6 O (2 at 1.88, 2 at 2.06 and 2 at 2.16 Å) [FeO₆ octahedron, uneven bonds, angles 83 to 97°]. B has 3 O at 1.39 Å. O1 has 1 B at 1.39 Å, 2 Fe at 2.16 Å and 1 Pb at 2.94 Å. O2 has 2 Fe at 1.88 Å (104° apart) and 2 Pb at 2.35 and 2.46 Å. O3 has 1 B at 1.39 Å, 1 Fe at 2.06 Å (B–O–Fe 126°) and 2 Pb at 2.49 and 2.85 Å. The shortest Fe–Fe distance is 2.96 Å, Pb–Fe 3.41 Å and Pb–Pb 3.72 Å.", "Elemental Fe couldn't be calculated in optB86b-vdW, so there is no formation energy.", "Magnetism: antiferromagnetic, with no net moment. Spins are opposed in all of the Fe–Fe pairs at 2.96 Å. The spins form alternating (010) layers, 3.0 Å apart. The moments within atomic spheres, whose radii are about 0.4 of each atom's shortest bond and so grow with it, are Fe ±3.42, O3 ±0.05 μB.", "This is the lowest state found from 13 collinear starts. On the structure relaxed from parallel spins, rougher runs with fewer k-points give the states these energies in meV per Fe, by the share of Fe–Fe pairs that are opposed: this order (all at 2.95 Å, none at 5.50 Å and none at 6.63 Å), −181; all at 2.95 Å, half at 5.50 Å and none at 6.63 Å, −170; all at 2.95 Å, half at 5.50 Å and all at 6.63 Å, −169; all at 2.95 Å, all at 5.50 Å and none at 6.63 Å, −157; parallel, 0. With each relaxed and with the full k-points, this state lies 199 meV per Fe below parallel spins. The list leaves out further states, from −106 up. In the list, the state at 0 is a metal.", "Band gap (optB86b-vdW): 0.31 eV, indirect, from the zone-boundary point k = (0.5, 0.5, 0.5) to Γ. The least direct gap is 0.35 eV, at the zone-boundary point k = (0, 0.5, 0). Spin–orbit coupling, which is left out, may narrow or close this gap. In our tests on 186 insulators with lead, pooled over methods from PBE and r²SCAN to hybrids and G₀W₀, it took 0.3 eV off the gap in the median, and up to 1.4. Here k is in the reciprocal axes of the conventional cell."]}, "run_times": {"this_calculation": ["The learned potential PET-OMat, first guess at the structure, which DFT may not use (28 atoms): 12 s on 4 vCPUs (Intel Xeon).", "VASP, optB86b-vdW single point, 20 runs: from 1.9 min (28 atoms, 54 k-points, light settings) to 45 min (56 atoms, 32 k-points, spin-polarised) on 32 vCPUs, summing to 4.1 h.", "The learned potential PET-OMat, finite-difference Hessian to precondition DFT's relaxation, 5 runs: from 9 s (28 atoms) to 19 s (56 atoms) on 4 vCPUs (AMD EPYC), summing to 68 s.", "VASP, optB86b-vdW relaxation, 5 runs: from 14 min (28 atoms, 36 k-points, spin-polarised, 5 steps) to 95 min (28 atoms, 72 k-points, spin-polarised, 10 steps) on 32 vCPUs, summing to 3.7 h.", "VASP, optB86b-vdW single point with band energies (28 atoms, 64 k-points, bands at 188 k-points, spin-polarised): 44 min on 32 vCPUs (AMD EPYC).", "Together these used 272 vCPU-hours."]}}